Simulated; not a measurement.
{"formula": "Sc6AgGa2", "space_group": "P4_2/mnm", "property": "orbital make-up of the electronic states", "method": {"name": "r²SCAN, with Löwdin's projections of the states", "program": "our DFT code", "known_error": "In our tests on 61 crystals, our DFT code and VASP agreed within 0.05 eV on a centre and 1 point on a share nine times in ten, but another choice of orbitals often changes a share by 10 to 60% of itself, and typically moves a centre by 0.1 eV, or by 0.3 for an early metal's d and 0.7 for a metal's p."}, "notes": ["Our DFT code projects the states on free atoms' orbitals, made orthogonal by Löwdin's method, and our own script averages over energy, so counts and shares are approximate.", "A shell's centre is the mean energy of the middle 80% of its filled states, over all its element's atoms, and its marks are the means around their 10% and 90% points. Its count includes its share of the bonds, so a formally empty shell has one too.", "Energies are from the Fermi level, and states are counted down to −12 eV, or −17 for Sc 3d, Ga 4s and Ga 4p. A shell may have gaps between its marks, so its centre is a mean and needn't be a level. Weight in a distant band can pull a mark far out, and the centre too.", "Densities of states are of both spins, and are converged to about 5%, except beside narrow peaks and in dips. Those at the Fermi level are averaged over about 0.1 eV, so beside a steep edge they take in its tail.", "The rest of the states lies in shells that aren't named, such as most elements' outer s, or in no orbital, as between the atoms. Most metals' empty p shells aren't projected on, so their neighbours' counts and shares take in part of that weight.", "The d shell of Sc is wide enough to take in part of the neighbours' states, so its weight in the filled states and at the Fermi level can be too high."], "caution": "The crystal's structure or ground state is in some doubt; see the notes after the results.", "structure": {"cell": {"a": 9.089, "c": 4.597}, "sites": [["Sc", "4f", 0.3715, 0.3715, 0], ["Sc", "8i", 0.0231, 0.319, 0], ["Ag", "2a", 0, 0, 0], ["Ga", "4g", 0.2952, 0.7048, 0]], "relaxed_in": "r²SCAN", "starting_structure": "a calculated one from the Alexandria database"}, "values": {"filled_shells": {"Sc 3d": {"electrons_per_atom": 1.8, "centre_eV": -1.21, "lower_mark_eV": -4.2, "upper_mark_eV": -0.2}, "Ag 4d": {"electrons_per_atom": 9.7, "centre_eV": -5.69, "lower_mark_eV": -5.9, "upper_mark_eV": -5.3}, "Ga 4s": {"electrons_per_atom": 1.3, "centre_eV": -6.41, "lower_mark_eV": -7.3, "upper_mark_eV": -3.5}, "Ga 4p": {"electrons_per_atom": 2.9, "centre_eV": -2.03, "lower_mark_eV": -4.1, "upper_mark_eV": -0.7}}, "states_at_the_fermi_level_per_eV_per_atom": 0.82, "mean_states_per_eV_per_atom_in_ranges_from_the_fermi_level": {"−1.5 to 0 eV": 0.81, "−0.3 to 0 eV": 0.94, "0 to 0.3 eV": 0.98, "0 to 1.5 eV": 1.11}, "shares_at_the_fermi_level_percent": {"Sc 3d": 81, "Ga 4p": 6, "Ag 4d": 1, "the rest": 12}, "states_at_the_fermi_level_per_eV_per_atom_of_its_element": {"Sc 3d": 0.99, "Ag 4d": 0.066, "Ga 4s": 0.015, "Ga 4p": 0.22}}, "ground_state": {"method": "r²SCAN", "program": "our DFT code", "energy_above_hull_meV_per_atom": 101, "magnetic_order": "antiferromagnetic", "kind_of_order_is_decided_in_this_method": false}, "notes_on_the_results": {"notes": ["Within 1.5 eV of the Fermi level the density of states, per eV and atom and averaged over about 0.1 eV, is highest (1.42) at +0.55 eV. Within 1.5 eV of the Fermi level it is lowest (0.62) at −1.05 eV.", "The remaining notes are on the crystal's structure and ground state.", "The magnetic order is undecided, since the lowest states are too close to rank with confidence. DFT often gives a metal weak moments that the real one lacks, so this one's may not be real.", "In its magnetic order, a distortion shifts atoms by up to 0.02 Å, which is averaged out in the structure that is given."]}, "run_times": {"this_property": ["Our DFT code, r²SCAN single point with density of states (36 atoms, 4×4×4 k-mesh, 448-point k-mesh for the density of states, spin-polarised): 11 min on 16 vCPUs (Intel Xeon)."]}}